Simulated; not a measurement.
{"formula": "BaYAuTe3", "space_group": "Cmcm", "property": "infrared spectrum", "method": {"name": "r²SCAN+rVV10, from the harmonic vibrations at Γ and the Born charges, with the response to a field in r²SCAN", "program": "dft", "known_error": "In our tests of r²SCAN on 200 measured infrared and Raman lines of 41 crystals, half of the frequencies were within 1.6% and nine in ten within 7%, soft ones worst, but no intensity was compared with a measurement."}, "notes": ["By symmetry, the optical modes are 5Ag + 4B1g + B2g + 5B3g, seen in Raman spectra alone; 6B1u + 6B2u + 4B3u, seen in infrared spectra alone; and 2Au, seen in neither.", "Only a few kinds of bond are examined in naming a mode's motion, so it may also stretch others.", "The lines are at their harmonic, transverse frequencies, and a negative one is imaginary. Stability away from Γ wasn't calculated. Intensities are areas, averaged over directions and for a mole of the formula as it's written. A relative one has the largest as 100, and is null where symmetry forbids the line. Brackets give the direction of the field that is absorbed. Only the main shares of the kinetic energy are given.", "The values leave out spin–orbit coupling.", "The remaining notes are on the crystal's structure and ground state.", "Without spin–orbit coupling, a narrow gap in r²SCAN+rVV10 of a compound of Sb, Te, Hg or Tl can be too wide as well as too narrow.", "With spin–orbit coupling a gap in r²SCAN+rVV10 is usually too narrow, so it needn't be nearer the real one than the gap without."], "caution": "Some of these results are doubtful; see the notes after them.", "structure": {"cell": {"a": 4.456, "b": 14.927, "c": 11.406}, "sites": [["Ba", "4c", 0, 0.2424, 0.25], ["Y", "4a", 0, 0, 0], ["Au", "4c", 0, 0.5359, 0.25], ["Te", "4c", 0, 0.9213, 0.25], ["Te", "8f", 0, 0.3597, 0.5506]], "relaxed_in": "r²SCAN+rVV10", "starting_structure": "a calculated one from the Alexandria database"}, "values": {"infrared_active_lines": 16, "strongest_line_cm-1": 121, "its_intensity_km_per_mol": 403, "total_intensity_km_per_mol": 1180, "highest_polar_longitudinal_frequency_cm-1": 180, "lines": [{"frequency_cm-1": -13, "symmetry": "B3u (∥ a)", "relative_intensity": 0, "raman_active": false, "kinetic_energy": "Au 59%, Te 28%"}, {"frequency_cm-1": 16, "symmetry": "B1g", "relative_intensity": null, "raman_active": true, "kinetic_energy": "Au 84%"}, {"frequency_cm-1": 32, "symmetry": "B1u (∥ c)", "relative_intensity": 2, "raman_active": false, "kinetic_energy": "Au 43%, Te 35%, Y 22%"}, {"frequency_cm-1": 36, "symmetry": "B1u (∥ c)", "relative_intensity": 1, "raman_active": false, "kinetic_energy": "Te 52%, Ba 26%, Y 21%"}, {"frequency_cm-1": 40, "symmetry": "B3g", "relative_intensity": null, "raman_active": true, "kinetic_energy": "Au 79%, Te 21%"}, {"frequency_cm-1": 42, "symmetry": "Ag", "relative_intensity": null, "raman_active": true, "kinetic_energy": "Au 70%, Te 24%"}, {"frequency_cm-1": 42, "symmetry": "Au", "relative_intensity": null, "raman_active": false, "kinetic_energy": "Te 66%, Y 34%"}, {"frequency_cm-1": 56, "symmetry": "B2u (∥ b)", "relative_intensity": 0, "raman_active": false, "kinetic_energy": "Au 54%, Te 30%"}, {"frequency_cm-1": 61, "symmetry": "B1g", "relative_intensity": null, "raman_active": true, "kinetic_energy": "Ba 64%, Te 33%"}, {"frequency_cm-1": 61, "symmetry": "B3g", "relative_intensity": null, "raman_active": true, "kinetic_energy": "Ba 75%, Te 24%"}, {"frequency_cm-1": 67, "symmetry": "Ag", "relative_intensity": null, "raman_active": true, "kinetic_energy": "Ba 78%"}, {"frequency_cm-1": 81, "symmetry": "B3u (∥ a)", "relative_intensity": 1, "raman_active": false, "kinetic_energy": "Ba 72%, Y 15%"}, {"frequency_cm-1": 84, "symmetry": "B2u (∥ b)", "relative_intensity": 32, "raman_active": false, "kinetic_energy": "Ba 69%, Te 29%"}, {"frequency_cm-1": 85, "symmetry": "B1u (∥ c)", "relative_intensity": 9, "raman_active": false, "kinetic_energy": "Ba 53%, Te 31%"}, {"frequency_cm-1": 92, "symmetry": "B2g", "relative_intensity": null, "raman_active": true, "kinetic_energy": "Te 100%"}, {"frequency_cm-1": 101, "symmetry": "B1g", "relative_intensity": null, "raman_active": true, "kinetic_energy": "Te 72%, Ba 26%"}, {"frequency_cm-1": 103, "symmetry": "B2u (∥ b)", "relative_intensity": 6, "raman_active": false, "kinetic_energy": "Te 59%, Y 25%", "motion": "stretches Au–Te"}, {"frequency_cm-1": 107, "symmetry": "B3g", "relative_intensity": null, "raman_active": true, "kinetic_energy": "Te 85%"}, {"frequency_cm-1": 112, "symmetry": "Ag", "relative_intensity": null, "raman_active": true, "kinetic_energy": "Te 78%", "motion": "stretches Au–Te"}, {"frequency_cm-1": 114, "symmetry": "B1g", "relative_intensity": null, "raman_active": true, "kinetic_energy": "Te 82%", "motion": "stretches Au–Te"}, {"frequency_cm-1": 114, "symmetry": "B3u (∥ a)", "relative_intensity": 6, "raman_active": false, "kinetic_energy": "Te 84%", "motion": "stretches Au–Te"}, {"frequency_cm-1": 115, "symmetry": "Ag", "relative_intensity": null, "raman_active": true, "kinetic_energy": "Te 91%"}, {"frequency_cm-1": 117, "symmetry": "B1u (∥ c)", "relative_intensity": 65, "raman_active": false, "kinetic_energy": "Te 56%, Y 22%, Au 20%", "motion": "stretches Au–Te"}, {"frequency_cm-1": 118, "symmetry": "Au", "relative_intensity": null, "raman_active": false, "kinetic_energy": "Y 66%, Te 34%"}, {"frequency_cm-1": 121, "symmetry": "B3u (∥ a)", "relative_intensity": 100, "raman_active": false, "kinetic_energy": "Y 61%, Te 34%"}, {"frequency_cm-1": 125, "symmetry": "B3g", "relative_intensity": null, "raman_active": true, "kinetic_energy": "Te 86%"}, {"frequency_cm-1": 129, "symmetry": "B2u (∥ b)", "relative_intensity": 3, "raman_active": false, "kinetic_energy": "Te 91%", "motion": "stretches Au–Te"}, {"frequency_cm-1": 132, "symmetry": "B3g", "relative_intensity": null, "raman_active": true, "kinetic_energy": "Te 84%, Au 16%", "motion": "stretches Au–Te"}, {"frequency_cm-1": 137, "symmetry": "Ag", "relative_intensity": null, "raman_active": true, "kinetic_energy": "Te 94%", "motion": "stretches Au–Te"}, {"frequency_cm-1": 142, "symmetry": "B1u (∥ c)", "relative_intensity": 40, "raman_active": false, "kinetic_energy": "Te 55%, Y 42%"}, {"frequency_cm-1": 157, "symmetry": "B2u (∥ b)", "relative_intensity": 0, "raman_active": false, "kinetic_energy": "Y 74%, Te 23%"}, {"frequency_cm-1": 159, "symmetry": "B1u (∥ c)", "relative_intensity": 0, "raman_active": false, "kinetic_energy": "Y 75%, Te 24%"}, {"frequency_cm-1": 166, "symmetry": "B2u (∥ b)", "relative_intensity": 27, "raman_active": false, "kinetic_energy": "Y 77%, Te 21%"}]}, "ground_state": {"method": "r²SCAN+rVV10", "program": "dft", "energy_above_hull_meV_per_atom": 0, "magnetic_order": "none"}, "notes_on_the_results": {"notes": ["The Born charges, as means over directions and each element's atoms, are 3.08 for Ba, 3.80 for Y, 0.75 for Au and −2.54 for Te. A line's dipole needn't follow from the mean Born charges, since their principal values run from 2.25 to 4.72 for Y and from −3.25 to −2.11 for Te.", "The lowest vibration at Γ, at 13i cm⁻¹, is too near zero to tell whether the crystal would distort."]}, "run_times": {"this_property": ["r²SCAN+rVV10 finite-difference Γ-point phonons with their ground state, 2 runs (12 atoms): 2.2 min (81 k-points) and 6.5 min (288 k-points) on 16 vCPUs (Intel Xeon).", "r²SCAN DFPT permittivity and Born charges with their ground state (12 atoms, 81 k-points, further k-points of its own for the field's response): 64 s on 16 vCPUs (AMD EPYC).", "Together these used 2.6 vCPU-hours."]}}